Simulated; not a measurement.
{"formula": "Mg14NiCrO16", "space_group": "Pmmm", "property": "relaxed structure and formation energy", "method": {"name": "r²SCAN+U (U = 2.4 eV on Ni and 1 eV on Cr)", "program": "dft", "known_error": "On oxides and halides with a U in our tests, it missed measured formation enthalpies by 0.03 eV per atom and volumes by 1% on average. Its competing phases and elements may have used any of our builds. Put on one zero, their energies agreed within 0.13 meV per atom in nine of ten, but about one magnetic run in fifty ended in another state."}, "notes": ["A learned potential took the relaxation's first steps, and DFT finished it. No distortion of lower symmetry was looked for, except any that an order of spins or orbitals brings, so the crystal may be unstable against one.", "The hull is built from a list of measured and predicted phases of these elements, in the same method. Most of those were relaxed by a learned potential and then loosely by DFT, which in a few left the potential's cell as it was.", "The energies of the metals with a U, and of O₂, F₂ and Cl₂, each have a shift that is fitted to measured formation enthalpies.", "A label such as Mg1 counts that element's sites, in the structure's order.", "The formation energy is relative to hcp Mg, Ni's fitted energy, Cr's fitted energy and O₂'s fitted energy.", "In our tests on oxides, the gap in r²SCAN with a U missed measured ones by 0.5 eV on average, and was about as often too wide as too narrow.", "r²SCAN+U can choose the wrong magnetic order, or give one to a crystal that really has none."], "caution": "Some of these results are doubtful; see the notes after them.", "values": {"formation_energy_eV_per_atom": -2.841, "energy_above_hull_meV_per_atom": 56, "band_gap_eV": 1.16, "density_g_per_cm3": 3.92, "volume_Å3_per_atom": 9.37, "magnetic_order": "antiferromagnetic", "kind_of_order_is_decided_in_this_method": true, "net_moment_μB_per_formula_unit": 0.0, "dimensions_of_bonding": 3, "is_polar": false, "nearest_neighbours_Å": {"Ni–O": 2.05, "Mg–O": 2.06, "Cr–O": 2.08}, "neighbours": {"Mg1, Mg2, Mg3, Mg4, Mg5, Mg6 and Mg7": "6 O at 2.06 to 2.18 Å [MgO₆ octahedron]", "Ni": "6 O (2 at 2.05, 2 at 2.10 and 2 at 2.13 Å) [NiO₆ octahedron]", "Cr": "6 O (2 at 2.08, 2 at 2.10 and 2 at 2.21 Å) [CrO₆ octahedron]", "O1, O2, O7 and O9": "6 Mg at 2.09 to 2.14 Å", "O3": "4 Mg at 2.08 Å and 2 Ni at 2.10 Å", "O4": "4 Mg (2 at 2.10 and 2 at 2.18 Å) and 2 Cr at 2.10 Å", "O5": "5 Mg (1 at 2.06 and 4 at 2.10 Å) and 1 Ni at 2.13 Å", "O6": "1 Cr at 2.08 Å and 5 Mg (2 at 2.10, 1 at 2.11 and 2 at 2.16 Å)", "O8": "1 Ni at 2.05 Å, 4 Mg (2 at 2.08 and 2 at 2.10 Å) and 1 Cr at 2.21 Å"}, "shortest_distances_of_other_pairs_Å": {"Mg–Mg": 2.95, "Mg–Ni": 2.96, "Mg–Cr": 2.97}, "lowest_mixture_of_other_formulas": [{"formula": "MgO", "space_group": "Fm-3m", "share_of_atoms": 0.75, "formation_energy_eV_per_atom": -3.047, "structure_is_from": "the Materials Project"}, {"formula": "Mg3NiO4", "space_group": "Pm-3m", "share_of_atoms": 0.125, "formation_energy_eV_per_atom": -2.607, "structure_is_from": "the Materials Project"}, {"formula": "MgCr2O4", "space_group": "Fd-3m", "share_of_atoms": 0.109, "formation_energy_eV_per_atom": -2.621, "structure_is_from": "the Materials Project"}, {"formula": "Ni", "share_of_atoms": 0.016}], "energy_above_that_mixture_meV_per_atom": 56}, "structure": {"cell": {"a": 4.198, "b": 8.378, "c": 8.522}, "sites": [["Mg", "1a", 0, 0, 0], ["Mg", "1c", 0, 0, 0.5], ["Mg", "2o", 0.5, 0.2513, 0], ["Mg", "2p", 0.5, 0.2497, 0.5], ["Mg", "2s", 0.5, 0, 0.2494], ["Mg", "2t", 0.5, 0.5, 0.2446], ["Mg", "4u", 0, 0.2517, 0.2466], ["Ni", "1e", 0, 0.5, 0], ["Cr", "1g", 0, 0.5, 0.5], ["O", "1b", 0.5, 0, 0], ["O", "1d", 0.5, 0, 0.5], ["O", "1f", 0.5, 0.5, 0], ["O", "1h", 0.5, 0.5, 0.5], ["O", "2m", 0, 0.2454, 0], ["O", "2n", 0, 0.2519, 0.5], ["O", "2q", 0, 0, 0.2516], ["O", "2r", 0, 0.5, 0.2402], ["O", "4v", 0.5, 0.2505, 0.2505]], "relaxed_in": "r²SCAN+U (U = 2.4 eV on Ni and 1 eV on Cr)", "before_relaxation": {"source": "a calculated one from the Materials Project", "space_group": "Pmmm", "cell": {"a": 4.299, "b": 8.496, "c": 8.513}, "sites": [["Mg", "1a", 0, 0, 0], ["Mg", "1c", 0, 0, 0.5], ["Mg", "2o", 0.5, 0.2524, 0], ["Mg", "2p", 0.5, 0.2499, 0.5], ["Mg", "2s", 0.5, 0, 0.2491], ["Mg", "2t", 0.5, 0.5, 0.2467], ["Mg", "4u", 0, 0.2501, 0.2474], ["Ni", "1e", 0, 0.5, 0], ["Cr", "1g", 0, 0.5, 0.5], ["O", "1b", 0.5, 0, 0], ["O", "1d", 0.5, 0, 0.5], ["O", "1f", 0.5, 0.5, 0], ["O", "1h", 0.5, 0.5, 0.5], ["O", "2m", 0, 0.2463, 0], ["O", "2n", 0, 0.2493, 0.5], ["O", "2q", 0, 0, 0.2509], ["O", "2r", 0, 0.5, 0.2552], ["O", "4v", 0.5, 0.2506, 0.2503]]}}, "notes_on_the_results": {"notes": ["Through its 6 O, each Mg shares edges with 8 to 12 Mg, 0 to 2 Ni and 0 to 2 Cr, and corners with 4 to 6 Mg (Mg–O–Mg 177 to 180°), 0 to 2 Ni and 0 to 2 Cr. Through its 6 O, Ni shares edges with 12 Mg, and corners with 2 Mg, 2 Ni (Ni–O–Ni 180°) and 2 Cr. Through its 6 O, Cr shares edges with 12 Mg, and corners with 2 Mg, 2 Ni and 2 Cr (Cr–O–Cr 180°).", "Another structure of this formula, one from the Materials Project in space group P4/mmm, lies 5 meV per atom above the crystal, which counts as a tie, and has nearly the same volume.", "The lowest calculated mixture of competing phases rests on the fitted energy of Ni, with which that metal's compounds are usually off by 0.1 eV for each of its atoms, and seldom by over 0.3. Alloys and other metal-rich compounds of Ni are left out in r²SCAN+U, and one of them might lower the mixture.", "Occupations of the d shells' natural orbitals, out of 1 for each spin, with U = 1 eV on Cr and 2.4 eV on Ni: Ni, majority 1.00 × 4, 0.99 and minority 1.00 × 3, 0.26, 0.14; Cr, majority 1.00, 0.99 × 2, 0.92, 0.23 and minority 0.17, 0.13, 0.07, 0.06 × 2.", "The electrons with a U may settle in several states, and this is the lowest that a search found in this cell.", "Whether the band gap is direct is left open, since the calculated cell, of 64 atoms, is nearly 32 copies of a smaller one, whose bands it folds together."]}, "run_times": {"relaxation_and_ground_state": ["The learned potential PET-OMat, first guess at the structure, which DFT may not use (32 atoms): 12 s on 4 vCPUs (AMD EPYC).", "r²SCAN+U single point, 2 runs (32 atoms, 32 k-points, spin-polarised): 34 to 48 s each on 4 vCPUs (AMD EPYC).", "r²SCAN+U single point, 22 runs (spin-polarised): from 11 s (32 atoms, 90 k-points, light settings) to 75 s (32 atoms, 720 k-points) on 16 vCPUs (AMD EPYC), summing to 11 min.", "r²SCAN+U search for the lowest filling of the orbitals, 2 runs (spin-polarised, light settings): 34 s (64 atoms, 4 k-points) and 59 s (32 atoms, 8 k-points) on 4 vCPUs (AMD EPYC).", "r²SCAN+U relaxation, 3 runs (spin-polarised, 6 steps): from 31 s (32 atoms, 72 k-points) to 42 s (32 atoms, 160 k-points) on 16 vCPUs (AMD EPYC), summing to 1.8 min.", "r²SCAN+U single point with band energies, 3 runs (64 atoms, 96 k-points, spin-polarised): from 55 s (bands at 20 k-points) to 76 s (bands at 42 k-points) on 16 vCPUs (AMD EPYC), summing to 3.3 min.", "Together these used 4.5 vCPU-hours."]}}